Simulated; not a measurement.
{"formula": "Cs2LiNp2S6", "space_group": "C2/m", "property": "Mössbauer parameters", "of": {"nucleus": "237Np"}, "method": {"name": "r²SCAN+rVV10", "program": "dft", "known_error": "In our tests its isomer shifts missed 6 measured ones by 6 mm/s on average, of a range of 92."}, "notes": ["The parameters are for atoms at rest. They are calculated with harder PAW data than usual. Velocities are for the γ ray of 59.54 keV. The coupling is eQVzz, for the ground level's tabulated quadrupole moment Q of +3886 mb (Stone, IAEA, INDC(NDS)-0833, 2021).", "The isomer shift is against NpAl₂, from the density at the nucleus by a straight line that is fitted to the measured shifts of 6 sites. So few sites, of which only one is in a metal, make the known error itself unsure. The one of Np(VI) was missed by 16 mm/s when it was left out of the fit. We haven't compared this nucleus's calculated couplings with measured ones.", "Spin–orbit coupling is left out, which can move the gradients at and beside Np. In our tests it moved some heavy elements' by next to nothing, and Bi's in Bi₂Se₃ by over half.", "The gradients are those of the magnetic state, whose order, uneven filling of the orbitals or slight distortion can give a site a gradient or an asymmetry that the structure's symmetry forbids.", "The remaining notes are on the crystal's structure and ground state.", "A partly filled 5f shell has several states in r²SCAN, and a calculation can end in one that is up to 0.1 eV per atom above the lowest, with another gap and another ranking of the magnetic orders.", "The ground state's moments on neptunium are the spins alone, without the orbital moments that spin–orbit coupling brings. The real moments on neptunium, and their order, may be quite different, or they may vanish.", "r²SCAN puts the filled 5f levels of neptunium too high and the empty ones too low, so the real gap may be much wider than r²SCAN's.", "r²SCAN+rVV10 can choose the wrong magnetic order, or give one to a crystal that really has none."], "caution": "The crystal's structure or ground state is in some doubt; see the notes after the results.", "structure": {"cell": {"a": 6.948, "b": 11.816, "c": 8.337, "beta": 104.58}, "sites": [["Cs", "4g", 0, 0.1611, 0], ["Li", "2c", 0, 0, 0.5], ["Np", "4h", 0, 0.3326, 0.5], ["S", "4i", 0.298, 0, 0.3254], ["S", "8j", 0.2268, 0.1744, 0.6754]], "relaxed_in": "r²SCAN+rVV10", "starting_structure": "a calculated one from the Alexandria database"}, "values": {"sites": {"Np": {"isomer_shift_mm_per_s": -13, "quadrupole_coupling_mm_per_s": null}}}, "ground_state": {"method": "r²SCAN+rVV10", "program": "dft", "energy_above_hull_meV_per_atom": 71, "magnetic_order": "ferromagnetic", "kind_of_order_is_decided_in_this_method": false}, "notes_on_the_results": {"notes": ["At Np the calculation gives a quadrupole coupling eQVzz of +32.16 mm/s, from Vzz = +16.4 at 62° to its shortest bond (to S) and η = 0.43, with Vzz in 10²¹ V/m².", "No quadrupole coupling is given as a value, since the f shell may be partly filled, and this calculation can't be relied on for which of its orbitals are filled.", "No hyperfine field is given, since at Np it usually comes mostly from the 5f electrons' orbital moment, which needs spin–orbit coupling.", "The remaining notes are on the crystal's structure and ground state.", "The magnetic order is undecided, since an order that lay near or below parallel spins in rougher runs has no final run on this structure."]}, "run_times": {"this_property": ["r²SCAN+rVV10 single point with electric field gradients, with its SCF unconverged, 2 runs (22 atoms, 72 k-points, spin-polarised, 800 eV cutoff): 37 to 50 min each on 16 vCPUs.", "r²SCAN+rVV10 single point with electric field gradients (22 atoms, 72 k-points, spin-polarised, 800 eV cutoff): 46 min on 32 vCPUs (Intel Xeon).", "Together these used 48 vCPU-hours."]}}